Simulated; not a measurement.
{"formula": "Bi3CrO7", "space_group": "C222_1", "property": "orbital make-up of the electronic states", "method": {"name": "r²SCAN+U (U = 1 eV on Cr), with Löwdin's projections of the states", "program": "our DFT code", "known_error": "In our tests on eleven compounds of Cr to Ni, VASP's U, which acts on other orbitals than our DFT code's, gave the d states 1 to 9 points more of the valence edge, in one made the lowest empty state another band's, and moved the d states' centre up by up to 0.4 eV and the anion's p down by up to 0.6 in the five where those were compared, while another choice of orbitals often changes a share by 10 to 60% of itself."}, "notes": ["Our DFT code projects the states on free atoms' orbitals, made orthogonal by Löwdin's method, and our own script averages over energy, so counts and shares are approximate.", "A shell's centre is the mean energy of the middle 80% of its filled states, over all its element's atoms, and its marks are the means around their 10% and 90% points. Its count includes its share of the bonds, so a formally empty shell has one too.", "What a shell has below the lowest energy that is counted, as in the 2s bands of N, O and F, is left out, so its count can be short.", "Energies are from the valence-band top, and states are counted down to −12 eV, or −17 for Bi 6s. A shell may have gaps between its marks, so its centre is a mean and needn't be a level. Weight in a distant band can pull a mark far out, and the centre too.", "The U lowers the filled states of the shell that it acts on and raises the empty ones, so these figures depend on its size.", "The shares of the highest filled and the lowest empty state are means over any states that are degenerate with them. Those within 0.3 eV can differ, since a flatter band nearby can outweigh that state.", "The rest of the states lies in shells that aren't named, such as most elements' outer s, or in no orbital, as between the atoms. Most metals' empty p shells aren't projected on, so their neighbours' counts and shares take in part of that weight.", "These states are calculated without spin–orbit coupling, which would split Bi 6p.", "The remaining notes are on the crystal's structure and ground state.", "r²SCAN+U can choose the wrong magnetic order, or give one to a crystal that really has none."], "caution": "The crystal's structure or ground state is in some doubt; see the notes after the results.", "values": {"filled_shells": {"Bi 6s": {"electrons_per_atom": 1.7, "centre_eV": -8.7, "lower_mark_eV": -10.6, "upper_mark_eV": -0.9}, "Bi 6p": {"electrons_per_atom": 1.2, "centre_eV": -4.55, "lower_mark_eV": -5.9, "upper_mark_eV": -2.1}, "Cr 3d": {"electrons_per_atom": 4.0, "centre_eV": -2.67, "lower_mark_eV": -5.3, "upper_mark_eV": -0.4}, "O 2p": {"electrons_per_atom": 4.9, "centre_eV": -3.25, "lower_mark_eV": -6.1, "upper_mark_eV": -1.1}}, "shares_within_0.3_eV_of_the_valence_band_top_percent": {"O 2p": 59, "Cr 3d": 20, "Bi 6s": 15, "Bi 6p": 3, "the rest": 3}, "shares_within_0.3_eV_of_the_conduction_band_bottom_percent": {"O 2p": 63, "Bi 6s": 19, "Cr 3d": 12, "Bi 6p": 2, "the rest": 3}, "shares_of_the_highest_filled_state_percent": {"O 2p": 68, "Bi 6s": 23, "Cr 3d": 4, "Bi 6p": 2, "the rest": 3}, "shares_of_the_lowest_empty_state_percent": {"O 2p": 64, "Bi 6s": 18, "Cr 3d": 10, "Bi 6p": 3, "the rest": 4}}, "structure": {"cell": {"a": 7.691, "b": 10.467, "c": 7.369}, "sites": [["Bi", "4a", 0.0431, 0, 0], ["Bi", "8c", 0.232, 0.2688, 0.7603], ["Cr", "4a", 0.5035, 0, 0], ["O", "4b", 0, 0.1425, 0.25], ["O", "4b", 0, 0.5567, 0.25], ["O", "4b", 0, 0.8562, 0.25], ["O", "8c", 0.1789, 0.3702, 0.0391], ["O", "8c", 0.1985, 0.3797, 0.4648]], "relaxed_in": "r²SCAN+U (U = 1 eV on Cr)", "starting_structure": "a calculated one from the Alexandria database"}, "ground_state": {"method": "r²SCAN+U", "program": "our DFT code", "energy_above_hull_meV_per_atom": 119, "magnetic_order": "antiferromagnetic"}, "notes_on_the_results": {"notes": ["The remaining notes are on the crystal's structure and ground state.", "In its magnetic order, a distortion shifts atoms by up to 0.06 Å, which is averaged out in the structure that is given.", "The electrons with a U may settle in several states, and this is the lowest that a search found in this cell.", "The ground state's band edges weren't searched for again with spin–orbit coupling, so its gap with that may be too wide.", "In our tests on oxides of tetravalent or pentavalent Cr, so narrow a gap in r²SCAN with a U was typically a quarter of HSE06's. So it may be several times too narrow, though the only one that we could set against measurement was too wide."]}, "run_times": {"this_property": ["Our DFT code, r²SCAN+U single point with density of states (44 atoms, 60 k-points, 360-point k-mesh for the density of states, spin-polarised): 30 min on 16 vCPUs (Intel Xeon)."]}}